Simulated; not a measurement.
{"formula": "Li3Pm3ZrSe8", "space_group": "R-3m", "property": "refractive index and optical absorption", "method": {"name": "r²SCAN+rVV10 by independent particles, moved to HSE06's gap, without excitons, local fields, phonons or spin–orbit coupling", "program": "our DFT code", "known_error": "We have no test with 4f electrons held in the core, and in our tests on 54 other crystals with direct gaps over 1.2 eV, it missed the refractive index measured below the gap by 3% on average."}, "notes": ["The 4f electrons of Pm are held in the core, so every transition from or to them is missing, and the real crystal can absorb light below these onsets.", "The onsets share the error of HSE06's gap. In our tests on six semiconductors with 4f electrons in the core, HSE06's gap was narrower than the measured one, mostly an edge of absorption, by 0.35 eV on average and by up to 0.6.", "The remaining notes are on the crystal's structure and ground state.", "Pm is calculated as trivalent, with its 4f electrons held in the core, so their moment and levels are left out. Its PAW file is pslibrary's, regenerated with an added f projector that was set by agreement with VASP.", "The gap in r²SCAN+rVV10 is typically 20 to 30% too narrow, by our tests."], "caution": "Some of these results are doubtful; see the notes after them.", "values": {"refractive_index_at_long_wavelengths": 2.62, "electronic_permittivity": 6.85, "refractive_index_at_589_nm": 2.94, "refractive_index_at_589_nm_by_polarisation": {"across c": 3.04, "along c": 2.75}, "birefringence_at_long_wavelengths": 0.172, "birefringence_at_589_nm": 0.287, "abbe_number": null, "onset_of_direct_absorption_at_1_per_μm_eV": 2.31, "onset_above_band_gap_eV": 0.55, "onset_of_direct_absorption_at_10_per_μm_eV": 2.88, "direct_absorption_at_589_nm_per_μm": 0.33, "efficiency_of_an_ideal_solar_cell_0.5_μm_thick_by_direct_absorption_percent": 13.6}, "structure": {"cell": {"a": 8.206, "c": 19.248}, "sites": [["Li", "9d", 0.5, 0, 0.5], ["Pm", "9e", 0.5, 0, 0], ["Zr", "3a", 0, 0, 0], ["Se", "6c", 0, 0, 0.2463], ["Se", "18h", 0.1556, 0.8444, 0.0827]], "relaxed_in": "r²SCAN+rVV10", "starting_structure": "a calculated one from the Alexandria database"}, "ground_state": {"method": "r²SCAN+rVV10", "program": "our DFT code", "energy_above_hull_meV_per_atom": 23, "magnetic_order_without_4f_moments": "none"}, "notes_on_the_results": {"notes": ["Every transition is moved up by 0.42 eV, which makes the least direct gap 1.76 eV, as in HSE06. That is also its band gap.", "The transition across r²SCAN+rVV10's least direct gap, at Γ, is weak: its Kane energy 2|p|²/m is 0.01 eV, as a mean over polarisations (0.00 across c and 0.03 along c). The first transition at that point whose mean Kane energy is 1 eV or more lies 1.31 eV higher.", "Direct absorption that is under 1 per μm, but can still matter in a thick piece, begins at the least direct gap of 1.76 eV.", "Some polarisation reaches 1 per μm at 2.23 eV, and at 2.64 eV all of them do, a spread of 0.41 eV. By axis, it is first reached at 2.23 eV across c and 2.64 eV along c.", "Up to 9 eV, the mean ε₂, smoothed by 0.1 eV, has peaks of 8.9 at 3.3 eV and 10 at 6.4 eV.", "Light of 589 nm lies above the direct gap, so the index there is the real part of a complex one, which we haven't tested and which can change fast with the wavelength. The mean index rises by 0.3527 from 656 to 486 nm, for an Abbe number of 5.5, which doesn't count, since the crystal absorbs at or near those wavelengths.", "Sunlight (AM1.5G) offers 20.9 mA/cm² above the band gap of 1.76 eV, of which a film 500 nm thick on a mirror, with no reflection at its front, absorbs 10.3. With only the radiative loss of a perfect absorber with that gap, a film's efficiency would be 13.6%."]}, "run_times": {"this_property": ["Our DFT code, HSE06 single point with band energies (15 atoms, 50 k-points, bands at 2 k-points): 2.7 min on 16 vCPUs (Intel Xeon).", "Our DFT code, r²SCAN+rVV10 single point with independent-particle optics (15 atoms, 4×4×4 k-mesh, 180 bands, k·p interpolation between the k-points): 1.7 min on 4 vCPUs (Intel Xeon).", "Our DFT code, r²SCAN+rVV10 single point with independent-particle optics (15 atoms, 4×4×4 k-mesh, 1 k-point for the optics, 43 empty bands): 71 s on 4 vCPUs (Intel Xeon).", "Together these used 55 vCPU-minutes."]}}